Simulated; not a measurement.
{"subject": "Diffusion of one Si adatom on Hf(0001)", "series": ["Adatoms on Hf(0001), in which the adatom changes", "Si adatoms on metals' close-packed faces, in which the substrate's metal changes"], "substrate": "The cell has Hf₆₄ and one adatom, in 12.64 × 12.64 Å at 60°, and is 22.8 Å high. It was cut from the hcp crystal (a = 3.160 Å in PBEsol, and r²SCAN+rVV10's c/a of 1.577), with close-packed rows along x, and its lowest 32 atoms are held. The clean slab was relaxed in each semilocal method, also from one random shake, which found nothing lower by over 0.02 eV. No other reconstruction was tried, whatever the real face does.", "method": {"PBEsol": "Plane-wave PAW in the DFT code, with a cutoff of 420 eV (the middle of a smooth one), 3 × 3 k-points centred on Γ, Gaussian smearing of 0.15 eV extrapolated to zero, and a dipole correction. Sites and saddles were run without spin, unless a test of each found a lower magnetic state. Each site and saddle is converged to 0.03 eV/Å on DFT's own forces, and each saddle's DFT curvature along its path is negative or nearly zero, unless a doubt says otherwise. Forces had an SCF tolerance of 1e-6 eV an atom, which is looser than the default. Each energy had the default, and the program's search for lower electronic states. In a magnetic slab that search keeps the order of the slab's moments.", "r²SCAN+rVV10": "Converged in the same way at its own lattice constant (+0.8%), with a cutoff of 450 eV. Its points began at PBEsol's, and it had no search of its own for other sites or paths.", "RPBE": "Converged in the same way at its own lattice constant (+2.3%), with a cutoff of 420 eV. Its points began at PBEsol's, and it had no search of its own for other sites or paths.", "search": "The learned potential PET-MAD-S v1.6.0 and then PET-OMAD-S v1.0.0, corrected to this case's 15 PBEsol points, proposed the structures. From 6 unlike places it found 2 sites and traced 2 paths between sites, and 4 exchanges with one surface atom, of which DFT followed the lowest if it came within about 0.6 eV of the hops. Every energy here is DFT's, but which sites a saddle joins, and the stability of each point in other directions, rest on that corrected potential. An exchange that DFT didn't follow can still end far below the adatom's lowest site.", "left_out": "The energies have no zero-point or thermal part, and no spin–orbit coupling. The cell is neutral, and the surface has no defects but those named."}, "known_errors": ["Against 87 measured barriers on flat faces, mostly of metals, r²SCAN+rVV10's median error is 26% (0.08 eV), more often too high than too low, which misses our mark of 20%. Between cases that share an adatom or a substrate and differ by over 0.1 eV, it has the right order in 169 of 186 pairs, with a mean error of 47% of the mean difference. The measurements have errors too, and those of different laboratories sometimes differ severalfold. On the 67 that all three have, the median errors are 25% in r²SCAN+rVV10, 26% in PBEsol and 19% in RPBE.", "Against 26 measured adsorption energies of metal atoms, nearly all on metals, r²SCAN+rVV10's median error is 26% (0.53 eV; always guessing the measured median gives 15%), and it binds too strongly in 21. That misses our mark of 10%.", "A harder search from other starts, begun on another potential, was made for 24 random cases of this sort. It changed none of 31 barriers by over 0.03 eV, and 2 more had a value in only one of the searches. Rearranged structures are only met by chance, and it met one over 0.1 eV below the usual search's lowest in 1 of those cases. In one its lowest site was 1.6 eV (20%) higher.", "In 15 random cases on flat metals, two more layers with a finer k-mesh and more vacuum changed barriers by a mean of 0.01 eV (2% of their mean size) and at most 0.03 eV, and adsorption energies by a mean of 0.04 eV (1% or less of their mean size) and at most 0.14 eV. In 1 case the larger cell gave no barrier. In one more the two cells' lowest sites were unlike structures, 2.8 eV apart.", "In 11 random cases on flat metals, a wider cell changed barriers by a mean of 0.01 eV (3% of their mean size) and at most 0.07 eV, and adsorption energies by a mean of 0.04 eV (1% of their mean size) and at most 0.11 eV. In one more the two cells' lowest sites were unlike structures, 1.1 eV apart."], "meanings": "An adsorption energy is from the clean slab and the free atom, and is negative where the atom binds. A barrier for hopping is the highest saddle on the lowest route that was found from the adatom's lowest site to a copy of it, less that site's energy. A structure counts as rearranged, and not as a site, if an atom of the slab has left its place, or if the adatom lies over 2 Å below where it would touch the slab from above (by covalent radii).", "doubts": ["Some of these results are doubtful; see the notes after them."], "energies_eV": {"barrier for hopping, in the easiest direction": {"PBEsol": 0.191, "r²SCAN+rVV10": 0.282, "RPBE": 0.257}, "adsorption energy": {"PBEsol": -5.32, "r²SCAN+rVV10": -5.254, "RPBE": -4.64}}, "agreement_between_methods": ["The barrier for hopping spans 0.091 eV among these 3 methods, or 37% of their mean size.", "The adsorption energy spans 0.680 eV among these 3 methods, or 13% of their mean size.", "They agree on the sign of each energy that more than one of them gives."], "rates_per_second": {"about": "At 25, 100, 250 and 400 °C, for crossing one copy of that saddle from the site that its barrier counts from, by transition-state theory with no tunnelling or recrossing. Every method takes PBEsol's prefactors, which treat the adatom alone, on a held slab, as a quantum harmonic oscillator. The prefactors haven't been checked against measurements, and an error of 0.1 eV in a barrier changes a rate 49-fold at 25 °C and 5.6-fold at 400 °C.", "hopping, in the easiest direction": {"prefactor": "4.9e12, 4.9e12, 4.8e12, 4.8e12 (from vibrations of 5.7, 5.7 and 8.6 THz at the site, and 7.1 and 8.2 THz across the saddle)", "PBEsol": "2.9e9, 1.3e10, 7.0e10, 1.8e11", "r²SCAN+rVV10": "8.4e7, 7.5e8, 9.3e9, 3.7e10", "RPBE": "2.2e8, 1.6e9, 1.6e10, 5.7e10", "fastest_over_slowest": "35, 17, 7.5, 4.8"}}, "routes_in_PBEsol": {"barrier for hopping, in the easiest direction": "Routes of this height span the whole plane. On the corrected potential one of them has 2 moves, of 1.8 and 1.8 Å, and advances by (3.2, 0.0) Å."}, "sites_and_saddles_in_PBEsol": {"lowest site": {"place": "an hcp hollow (above an atom of the second layer)", "nearest_neighbours_A": "3 Hf at 2.62", "height_over_the_clean_slab's_outermost_atom_A": 1.85, "most_displaced_atom_of_the_slab": "Hf, by 0.05 Å", "adatom's_Hirshfeld_moment_muB": 0.0, "change_in_the_work_function_eV": 0.09, "atoms_around_the_adatom_A": "Si 0.00 0.00 0.00; Hf -1.61 -0.93 -1.85; Hf 0.00 1.86 -1.85; Hf 1.61 -0.93 -1.85; Hf -3.18 1.84 -1.81; Hf 0.00 -3.67 -1.81; Hf 3.18 1.84 -1.81"}, "saddle of the hop": {"energy_over_the_lowest_site_eV": 0.191, "place": "0.4 Å from a bridge", "nearest_neighbours_A": "2 Hf at 2.56, 1 Hf at 2.76", "height_over_the_clean_slab's_outermost_atom_A": 1.73, "most_displaced_atom_of_the_slab": "Hf, by 0.21 Å", "adatom's_Hirshfeld_moment_muB": 0.0, "change_in_the_work_function_eV": 0.08, "adatom's_rough_share_of_the_motion_along_the_path": 0.67, "atoms_around_the_adatom_A": "Si 0.00 0.00 0.00; Hf -1.23 1.31 -1.82; Hf 0.52 -1.73 -1.82; Hf 1.93 1.11 -1.64; Hf -2.56 -1.48 -1.60; Hf 3.63 -1.56 -1.68; Hf -1.11 -0.64 -4.10; Hf 0.47 3.93 -1.68"}, "other site 1": {"energy_over_the_lowest_site_eV": 0.162, "place": "an fcc hollow (above no atom of the second layer)", "nearest_neighbours_A": "3 Hf at 2.62", "height_over_the_clean_slab's_outermost_atom_A": 1.82, "most_displaced_atom_of_the_slab": "Hf, by 0.08 Å", "adatom's_Hirshfeld_moment_muB": 0.0, "change_in_the_work_function_eV": 0.09, "atoms_around_the_adatom_A": "Si 0.00 0.00 0.00; Hf 0.00 -1.86 -1.84; Hf -1.62 0.94 -1.83; Hf 1.62 0.94 -1.83; Hf -3.13 -1.80 -1.75; Hf 3.13 -1.80 -1.75; Hf 0.00 3.62 -1.75"}}, "clean_surface": {"work_function_eV": {"PBEsol": 4.44, "r²SCAN+rVV10": 4.34, "RPBE": 4.19}, "top_layer's_d_band_centre_from_the_Fermi_level_eV": {"PBEsol": {"Hf": 1.63}}, "largest_Hirshfeld_moment_of_an_atom_muB": {"PBEsol": 0.0, "r²SCAN+rVV10": 0.88, "RPBE": 0.59}}, "free_atom": {"moment_muB": {"PBEsol": 2.0, "r²SCAN+rVV10": 2.0, "RPBE": 2.0}}, "notes_on_the_results": {"doubts": ["The clean slab is magnetic in r²SCAN+rVV10 (up to 0.88 μB on an atom) and RPBE (up to 0.59 μB on an atom), but not in PBEsol. That magnetism may be an error of the functional, which its values then carry."]}, "run_times": ["r²SCAN+rVV10 relaxation of a bulk metal in the DFT code (2 atoms): 16 s on 8 vCPUs (AMD EPYC).", "r²SCAN+rVV10 relaxation of a clean slab (64 atoms): 4,021 s on 16 vCPUs (AMD EPYC).", "PBEsol relaxation of a bulk metal in the DFT code (2 atoms): 10 s on 8 vCPUs (AMD EPYC).", "PBEsol relaxation of a clean slab, 2 runs (64 atoms): 178 to 655 s each on 16 vCPUs (AMD EPYC).", "search for sites and paths on the learned potential PET-MAD-S v1.6.0 (65 atoms): 155 s on 8 vCPUs (AMD EPYC).", "PBEsol single points that steer the search in the DFT code, 3 runs (65 atoms): 80 to 409 s each on 16 vCPUs (AMD EPYC, AMD EPYC 9755).", "search for sites and paths on the learned potential PET-OMAD-S v1.0.0, corrected to the DFT points so far, 3 runs (65 atoms): 78 to 218 s each on 8 vCPUs (AMD EPYC, Intel Xeon).", "PBEsol points that settle a minimum, and its search for lower states, in the DFT code, 2 runs (65 atoms): 1,138 to 1,655 s each on 16 vCPUs (Intel Xeon).", "PBEsol points that settle a saddle, and its search for lower states, in the DFT code (65 atoms): 947 s on 16 vCPUs (AMD EPYC).", "PBEsol single point of a clean slab, with the search for lower states, in the DFT code (64 atoms): 679 s on 16 vCPUs (AMD EPYC).", "PBEsol states of a free atom in the DFT code (1 atoms): 39 s on 8 vCPUs (AMD EPYC).", "PBEsol single points for the adatom's vibrations in the DFT code, 2 runs (65 atoms): 450 to 643 s each on 16 vCPUs (AMD EPYC 9755, Intel Xeon).", "r²SCAN+rVV10 single point of a clean slab, with the search for lower states, in the DFT code (64 atoms): 1,339 s on 16 vCPUs (AMD EPYC).", "r²SCAN+rVV10 states of a free atom in the DFT code (1 atoms): 172 s on 8 vCPUs (AMD EPYC).", "r²SCAN+rVV10 points that settle a minimum, and its search for lower states, in the DFT code, 2 runs (65 atoms): 1,966 to 4,379 s each on 16 vCPUs (Intel Xeon).", "r²SCAN+rVV10 points that settle a saddle, and its search for lower states, in the DFT code (65 atoms): 3,225 s on 16 vCPUs (Intel Xeon).", "RPBE relaxation of a bulk metal in the DFT code (2 atoms): 22 s on 8 vCPUs (AMD EPYC).", "RPBE relaxation of a clean slab, 2 runs (64 atoms): 407 to 859 s each on 16 vCPUs (AMD EPYC).", "RPBE single point of a clean slab, with the search for lower states, in the DFT code (64 atoms): 857 s on 16 vCPUs (AMD EPYC).", "RPBE states of a free atom in the DFT code (1 atoms): 31 s on 8 vCPUs (AMD EPYC).", "RPBE points that settle a minimum, and its search for lower states, in the DFT code, 2 runs (65 atoms): 1,567 to 2,290 s each on 16 vCPUs (Intel Xeon).", "RPBE points that settle a saddle, and its search for lower states, in the DFT code (65 atoms): 1,360 s on 16 vCPUs (AMD EPYC)."]}